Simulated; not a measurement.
{"formula": "Pd2P", "space_group": "Pnma", "property": "Bader charges", "method": {"name": "r²SCAN, with Bader's analysis of the density", "program": "our DFT code", "known_error": "In our tests on over 100 crystals, our DFT code's and VASP's mean charges of an element differed by 0.01 e in the median, and by about 0.3 e at most, in perchlorates, where our DFT code's match a calculation with all the electrons."}, "notes": ["A Bader charge is not an oxidation state: in a salt it's usually smaller, and in an alloy it also counts how the atoms share the space.", "Our own script averages the atoms' charges, and gives any maximum of the density on a bond between two like atoms of a non-metal or metalloid to those atoms.", "Electrons between the atoms, as in an electride, count as an atom's unless the density has a maximum there."], "values": {"mean_charges_e": {"Pd": 0.02, "P": -0.04}, "mean_basin_volumes_Å3": {"Pd": 15.1, "P": 13.6}}, "structure": {"cell": {"a": 6.29, "b": 3.519, "c": 7.913}, "sites": [["Pd", "4c", 0.0112, 0.25, 0.1402], ["Pd", "4c", 0.13, 0.25, 0.5996], ["P", "4c", 0.25, 0.25, 0.8883]], "relaxed_in": "r²SCAN", "starting_structure": "a calculated one from the Alexandria database"}, "ground_state": {"method": "r²SCAN", "program": "our DFT code", "energy_above_hull_meV_per_atom": 66, "magnetic_order": "none"}, "run_times": {"this_property": ["Our DFT code, r²SCAN single point with Bader charges (12 atoms, 540 k-points): 20 s on 16 vCPUs (Intel Xeon)."]}}